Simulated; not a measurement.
{"formula": "MoTeS", "space_group": "R3m", "property": "relaxed structure and formation energy", "method": {"name": "r²SCAN+rVV10", "program": "dft", "known_error": "On layered crystals in our tests, it missed measured formation enthalpies by 0.08 eV per atom and volumes by 1.9% on average. Its competing phases and elements may have used any of our builds. Put on one zero, their energies agreed within 0.13 meV per atom in nine of ten, but about one magnetic run in fifty ended in another state."}, "notes": ["A learned potential took the relaxation's first steps, and DFT finished it. No distortion of lower symmetry was looked for, except any that an order of spins or orbitals brings, so the crystal may be unstable against one.", "The values with spin–orbit coupling rest on a further run, with no atom moved. All the others leave it out.", "The hull is built from a list of measured and predicted phases of these elements, in the same method. Most of those were relaxed by a learned potential and then loosely by DFT, which in a few left the potential's cell as it was.", "In our tests the cohesive energies of 22 transition metals missed by 0.4 eV per atom on average, and a compound carries its elements' errors in proportion.", "The formation energy is relative to bcc Mo, trigonal Te and orthorhombic S₈.", "Without spin–orbit coupling, a narrow gap in r²SCAN+rVV10 of a compound of Sb, Te, Hg or Tl can be too wide as well as too narrow."], "caution": "Some of these results are doubtful; see the notes after them.", "values": {"formation_energy_eV_per_atom": -0.59, "energy_above_hull_meV_per_atom": 59, "cohesive_energy_eV_per_atom": 4.45, "band_gap_eV": 0.6, "gap_is_direct": false, "least_direct_gap_eV": 1.46, "density_g_per_cm3": 6.6, "volume_Å3_per_atom": 21.45, "magnetic_order": "none", "formation_energy_with_spin_orbit_eV_per_atom": -0.584, "band_gap_with_spin_orbit_eV": 0.58, "least_direct_gap_with_spin_orbit_eV": 1.34, "dimensions_of_bonding": 2, "is_polar": true, "nearest_neighbours_Å": {"Mo–S": 2.43, "Mo–Te": 2.71}, "neighbours": {"Mo": "3 S at 2.43 Å, 3 Te at 2.71 Å and 6 Mo at 3.36 Å [MoS₃Te₃ trigonal prism]", "Te": "3 Mo at 2.71 Å", "S": "3 Mo at 2.43 Å"}, "lowest_mixture_of_other_formulas": [{"formula": "MoS2", "space_group": "P6_3/mmc", "share_of_atoms": 0.5, "formation_energy_eV_per_atom": -0.991, "structure_is_from": "the Materials Project"}, {"formula": "MoTe2", "space_group": "P6_3/mmc", "share_of_atoms": 0.5, "formation_energy_eV_per_atom": -0.306, "structure_is_from": "the Materials Project"}], "energy_above_that_mixture_meV_per_atom": 59}, "structure": {"cell": {"a": 3.356, "c": 19.789}, "sites": [["Mo", "3a", 0, 0, 0], ["Te", "3a", 0, 0, 0.2377], ["S", "3a", 0, 0, 0.4073]], "relaxed_in": "r²SCAN+rVV10", "before_relaxation": {"source": "a calculated one from the Open Quantum Materials Database", "space_group": "R3m", "cell": {"a": 3.369, "c": 20.027}, "sites": [["Mo", "3a", 0, 0, 0], ["Te", "3a", 0, 0, 0.2375], ["S", "3a", 0, 0, 0.4069]]}}, "notes_on_the_results": {"notes": ["With a gap as narrow as this crystal's, r²SCAN+rVV10 can put the wrong valley lowest, as it does in Ge.", "Through its 3 Te and 3 S, Mo shares edges with 6 Mo.", "The strongest bonds, judged by their lengths, form layers, and the shortest contact between those is Te–S at 3.77 Å.", "Another structure of this formula, one from the Materials Project in space group P3m1, lies 44 meV per atom above the crystal.", "No moments survive from a start with parallel spins.", "The band gap is indirect, from the zone-boundary point k = (0, 0, 1.5) to a point near k = (0.2, 0.2, 0). The least direct gap lies at a point near k = (0.34, 0.33, 0.04). Here k is in the reciprocal axes of the conventional cell."]}, "run_times": {"relaxation_and_ground_state": ["The learned potential PET-MAD, first guess at the structure, which DFT may not use (3 atoms): 15 s on 4 vCPUs (AMD EPYC).", "r²SCAN+rVV10 single point, 3 runs (3 atoms): from 4 s (256 k-points) to 9 s (196 k-points, spin-polarised) on 4 vCPUs (AMD EPYC), summing to 18 s.", "r²SCAN+rVV10 relaxation, 2 runs (3 atoms): 8 s (722 k-points, 2 steps) and 13 s (338 k-points, 7 steps) on 4 vCPUs (AMD EPYC).", "r²SCAN+rVV10 single point with band energies, 3 runs (3 atoms, 432 k-points): from 5 s (bands at 26 k-points) to 8 s (bands at 214 k-points) on 4 vCPUs (AMD EPYC), summing to 20 s.", "r²SCAN+rVV10+SOC single point with band energies (3 atoms, 256 k-points, bands at 11 k-points): 7 s on 4 vCPUs (AMD EPYC).", "Together these used 5.4 vCPU-minutes."]}}